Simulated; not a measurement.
{"formula": "Ho5Tl3", "space_group": "P6_3/mcm", "property": "electron–phonon coupling and superconductivity", "method": {"name": "An attempt at harmonic phonons and their coupling to the electrons by linear response in r²SCAN, without spin–orbit coupling", "program": "our DFT code", "known_error": "In our tests, several metals that have been made had an imaginary phonon in PBEsol, and of the 48 that didn't, three had one in r²SCAN."}, "notes": ["The remaining notes are on the crystal's structure and ground state.", "Ho is calculated as trivalent, with its 4f electrons held in the core, so their moment and levels are left out. Its PAW file is pslibrary's, regenerated with an added f projector that was set by agreement with VASP.", "The ground state's values with spin–orbit coupling are our DFT code's without it, plus the changes that VASP finds in r²SCAN, since our DFT code can't add it with our PAW files that hold 4f electrons in the core."], "caution": "The crystal's structure or ground state is in some doubt; see the notes after the results.", "structure": {"cell": {"a": 8.916, "c": 6.593}, "sites": [["Ho", "4d", "1/3", "2/3", 0], ["Ho", "6g", 0.2365, 0, 0.25], ["Tl", "6g", 0.5979, 0, 0.25]], "relaxed_in": "r²SCAN", "starting_structure": "a calculated one from the Materials Project"}, "values": {"electron_phonon_coupling_lambda": null, "superconducting_temperature_without_4f_moments_K": null}, "ground_state": {"method": "r²SCAN", "program": "our DFT code", "energy_above_hull_meV_per_atom": 10, "magnetic_order_without_4f_moments": "none"}, "notes_on_the_results": {"notes": ["No value is given. In r²SCAN it has an imaginary harmonic phonon, of 3.1i meV at Γ. The crystal may distort, or be held by its atoms' own motion, or the functional may be wrong. A mode this small can also come from too few k-points. Over the two modes of that frequency, Ho has 51% of the atoms' mean square displacement and Tl 49%. That displacement is 55% along c and 45% in the plane of a and b. Of the mean square motion between Ho and its nearest neighbours (Tl and Ho), 1% is along the bonds and the rest across them. Spin–orbit coupling is left out, which may matter with Tl.", "The remaining notes are on the crystal's structure and ground state.", "Only estimates put some other structures of this formula higher, so one may still be lower. They rest on stored DFT results in VASP's r²SCAN, shifted by a fit to the scale of our DFT code's r²SCAN. Only the shift depends on structures that a learned potential relaxed."]}, "run_times": {"this_property": ["Our DFT code, r²SCAN single point (16 atoms, 36 k-points): 13 s on 4 vCPUs (Intel Xeon).", "Our DFT code, r²SCAN single point (16 atoms, 288 k-points): 11 s on 16 vCPUs (AMD EPYC).", "Our DFT code, r²SCAN relaxation (16 atoms, 150 k-points, 2 steps): 10 s on 16 vCPUs (Intel Xeon).", "Our DFT code, r²SCAN DFPT electron–phonon coupling with its ground state, Boltzmann resistivity and Eliashberg equations, stopped early after an imaginary phonon (16 atoms, 6×6×6 k-mesh, 2×2×2 q-mesh): 14 min on 60 vCPUs (AMD EPYC).", "Together these used 14 vCPU-hours."]}}